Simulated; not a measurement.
{"layers_of": "Al(CH3)", "formula": "AlCH3", "series": "Only the coverage changes.", "face": "Ir(100)", "about": "Part of a network of reactions for the thermal atomic layer deposition of Ir on itself. The slab was cut from the crystal at rev-vdW-DF2's lattice (a = 3.859 Å), and is 7.7 Å thick, with its lowest 60% of atoms held. In rev-vdW-DF2 its surface energy is 22% above that of the lowest face that was tried, (111). In rev-vdW-DF2's tests of this slab with Cl, CO and an adatom, a finer k-mesh than the energies' moved an energy of adsorption by up to 0.009 eV (0.5%), a wider cell (where the site was the same) by 0.02 eV (0.9%), and more held layers by 0.06 eV (3.3%), where the percentages are of those energies' mean size. This face is as it was cut. A real clean Ir(100) takes on a denser, nearly hexagonal top layer, which many adsorbates undo, and which wasn't calculated.", "method": "Plane-wave PAW DFT in our DFT code. rev-vdW-DF2 made the structures and vibrations, from starts that learned potentials proposed, and r²SCAN+rVV10, optB88-vdW and RPBE are single points on those structures. optB88-vdW is close kin to rev-vdW-DF2, so their agreement shows little. RPBE has no dispersion, so it binds large fragments too weakly, to the slab and to each other. A star marks what is adsorbed. Energies are electronic, with no zero-point energy unless they say so. PET-MAD ran with D3 dispersion. The slab is Ir80, with its lowest 48 atoms held, in a cell of 1.19 nm² by 25 Å, with a dipole correction. Its k-mesh is 2×2 shifted for structures and 3×3 shifted for energies, which are extrapolated from a Gaussian smearing of 0.2 eV. Each energy had a search for lower electronic states. rev-vdW-DF2's also tested for a magnet, and the other methods have spin only where it found one. Each layer is the lowest that was found with every copy whole and touching the slab, and with no atom of the slab over about 1.8 Å from its site. It has to repeat with the cell, so an order that doesn't fit is missed. Copies may not come within bonding distance, of about 1.25 single bonds, except by metal, Si or B atoms, or as bare P. Nothing here tests a layer against breaking up, or against a compound of the film.", "known_errors": ["Against 9 binding energies of H, O and small molecules on Ru, Rh and Ir, derived from measurements, the mean absolute error was 0.33 eV (29% of the mean size) in rev-vdW-DF2, 0.49 (43%) in r²SCAN+rVV10, 0.33 (29%) in optB88-vdW and 0.29 (25%) in RPBE. In rev-vdW-DF2, all of them were too strong. RPBE's error is mostly that of NH₃ and two alkanes, which it binds too weakly or not at all. In rev-vdW-DF2, 7 differences between them of over 0.2 eV (0.61 on average) were 25% off, and 100% had the right sign. So rev-vdW-DF2 missed our pass mark (0.2 eV and 25%, with differences under 50% off and 85% right in sign). Trends between faces are barely tested. No measured case had a halogen, a precursor or a large ligand, or was on Mo or a compound.", "Against the 7 densest layers seen in vacuum on Ru and Rh, the mean absolute error was 0.10 of a layer (17% of the mean size) in rev-vdW-DF2, 0.14 (23%) in r²SCAN+rVV10, 0.10 (17%) in optB88-vdW and 0.08 (14%) in RPBE. Ours end where one more molecule binds by under 30 kT, partly at assumed temperatures, and Cl's and Br's were 56% and 31% too dense in rev-vdW-DF2, though slow sticking may limit the measured ones. Against 2 measured falls of binding with coverage on Ru, the mean absolute error was 0.18 eV (41% of the mean size) in rev-vdW-DF2, 0.15 (34%) in r²SCAN+rVV10, 0.18 (40%) in optB88-vdW and 0.07 (16%) in RPBE. So rev-vdW-DF2 met our pass mark (20% in the layers, and 0.2 eV and 50% in the falls). No measured case was of a large ligand, or on Mo or a compound.", "For 42 random fragments and faces, a search twice as long from another seed differed by 0.010 eV a copy on average over 216 counts (4% of their mean change with coverage), and 0.24 at worst, where no atom of the slab had moved by over 0.8 Å. Where one had, it was 0.037 eV a copy on average over 69 counts (11% of their mean change with coverage), and 0.23 at worst.", "In 54 random cases with no spin in the narrower cells, VASP's r²SCAN+rVV10 gave the changes in a copy's mean energy with coverage within 0.011 eV of this program's on average (2.4% of their mean size), and 0.05 eV at worst."], "search": "At each count the learned potential PET-MAD began 48 to 96 relaxations, of ordered and random arrangements and of changes to the lowest. Another learned potential also ranked the lowest, with short anneals. DFT relaxed up to 4 of each count, and a lower one may exist.", "reaction": "Al(solid) + CH4(g) → Al(CH3)* + 0.5 H2(g)", "how_to_read": "A further copy's energy is the mean for those added since the row before. Structures have z from the clean slab's highest atom, and leave out H. Distances between copies leave out H. Only the last listed copy vibrates, with everything else still, and it needn't be a typical one.", "clean_face_in_rev-vdW-DF2": {"sides_Å": [[10.91, 0.0], [0.0, 10.91]], "repeats_of_its_smallest_cell": 16, "work_function_eV": 5.81, "highest_atoms_Å": "Ir 1.36 1.36 -1.82; Ir 1.36 4.09 -1.82; Ir 1.36 6.82 -1.82; Ir 1.36 9.55 -1.82; Ir 4.09 1.36 -1.82; Ir 4.09 4.09 -1.82; Ir 4.09 6.82 -1.82; Ir 4.09 9.55 -1.82; Ir 6.82 1.36 -1.82; Ir 6.82 4.09 -1.82; Ir 6.82 6.82 -1.82; Ir 6.82 9.55 -1.82; Ir 9.55 1.36 -1.82; Ir 9.55 4.09 -1.82; Ir 9.55 6.82 -1.82; Ir 9.55 9.55 -1.82; Ir 0.00 0.00 0.00; Ir 0.00 2.73 0.00; Ir 0.00 5.46 0.00; Ir 0.00 8.19 0.00; Ir 2.73 0.00 0.00; Ir 2.73 2.73 0.00; Ir 2.73 5.46 0.00; Ir 2.73 8.19 0.00; Ir 5.46 0.00 0.00; Ir 5.46 2.73 0.00; Ir 5.46 5.46 0.00; Ir 5.46 8.19 0.00; Ir 8.19 0.00 0.00; Ir 8.19 2.73 0.00; Ir 8.18 5.46 0.00; Ir 8.19 8.19 0.00"}, "layers": [{"copies": 1, "per_nm²": 0.8, "each_further_copy_eV": {"rev-vdW-DF2": -2.23, "r²SCAN+rVV10": -2.45, "optB88-vdW": -2.32, "RPBE": -1.83, "range": "0.62 eV, 28% of their mean size (0.22 eV without RPBE)", "signs": "agree"}, "in_rev-vdW-DF2": {"copies_by_their_bonds": {"Al to 4 Ir": 1}, "bonds_to_the_slab_Å": {"Al–Ir": "2.61"}, "mean_bader_charge_e": 1.38, "work_function_eV": 5.56, "largest_move_of_a_slab_atom_Å": 0.02, "the_last_copy's_wavenumbers_cm-1": "35 74 75 172 173 241 637 637 639 1152 1392 1393 2940 3026 3027", "structure_Å": "Al 4.09 9.55 1.77; C 4.09 9.55 3.73"}}, {"copies": 4, "per_nm²": 3.4, "each_further_copy_eV": {"rev-vdW-DF2": -2.34, "r²SCAN+rVV10": -2.56, "optB88-vdW": -2.44, "RPBE": -1.86, "range": "0.70 eV, 30% of their mean size (0.22 eV without RPBE)", "signs": "agree"}, "mean_of_all_copies_eV": {"rev-vdW-DF2": -2.32, "r²SCAN+rVV10": -2.53, "optB88-vdW": -2.41, "RPBE": -1.85}, "in_rev-vdW-DF2": {"copies_by_their_bonds": {"Al to 4 Ir": 4}, "bonds_to_the_slab_Å": {"Al–Ir": "2.59 to 2.61"}, "to_the_nearest_other_copy_Å": "3.85", "mean_bader_charge_e": 1.36, "work_function_eV": 5.21, "largest_move_of_a_slab_atom_Å": 0.05, "the_last_copy's_wavenumbers_cm-1": "81 88 101 183 184 244 632 633 636 1152 1390 1394 2933 3013 3019", "structure_Å": "Al 6.82 1.37 1.78; C 6.88 1.37 3.74; Al 6.82 6.82 1.78; C 6.88 6.83 3.74; Al 4.10 4.09 1.78; C 4.04 4.08 3.74; Al 4.10 9.55 1.78; C 4.04 9.54 3.74"}}, {"copies": 6, "per_nm²": 5.0, "each_further_copy_eV": {"rev-vdW-DF2": -2.42, "r²SCAN+rVV10": -2.64, "optB88-vdW": -2.51, "RPBE": -1.84, "range": "0.80 eV, 34% of their mean size (0.22 eV without RPBE)", "signs": "agree"}, "mean_of_all_copies_eV": {"rev-vdW-DF2": -2.35, "r²SCAN+rVV10": -2.57, "optB88-vdW": -2.44, "RPBE": -1.85}, "in_rev-vdW-DF2": {"copies_by_their_bonds": {"Al to 4 Ir": 6}, "bonds_to_the_slab_Å": {"Al–Ir": "2.58 to 2.62"}, "to_the_nearest_other_copy_Å": "3.85 to 3.86", "mean_bader_charge_e": 1.36, "work_function_eV": 5.13, "largest_move_of_a_slab_atom_Å": 0.06, "the_last_copy's_wavenumbers_cm-1": "80 115 154 182 193 248 626 636 637 1156 1396 1398 2936 3015 3024", "structure_Å": "Al 9.55 6.83 1.78; C 9.51 6.84 3.74; Al 4.10 6.81 1.78; C 4.20 6.69 3.74; Al 1.36 4.10 1.78; C 1.38 4.07 3.74; Al 1.37 9.55 1.78; C 1.46 9.56 3.74; Al 9.55 1.36 1.78; C 9.53 1.37 3.74; Al 6.80 9.56 1.78; C 6.65 9.66 3.74"}}, {"copies": 8, "per_nm²": 6.7, "each_further_copy_eV": {"rev-vdW-DF2": -2.53, "r²SCAN+rVV10": -2.76, "optB88-vdW": -2.62, "RPBE": -1.83, "range": "0.93 eV, 38% of their mean size (0.23 eV without RPBE)", "signs": "agree"}, "mean_of_all_copies_eV": {"rev-vdW-DF2": -2.39, "r²SCAN+rVV10": -2.62, "optB88-vdW": -2.49, "RPBE": -1.84}, "in_rev-vdW-DF2": {"copies_by_their_bonds": {"Al to 4 Ir": 8}, "bonds_to_the_slab_Å": {"Al–Ir": "2.59 to 2.60"}, "to_the_nearest_other_copy_Å": "3.86", "mean_bader_charge_e": 1.35, "work_function_eV": 5.1, "largest_move_of_a_slab_atom_Å": 0.05, "the_last_copy's_wavenumbers_cm-1": "95 134 176 192 195 248 626 631 634 1155 1398 1399 2937 3016 3024", "structure_Å": "Al 6.83 1.36 1.78; C 6.93 1.36 3.75; Al 4.09 4.08 1.78; C 4.10 3.98 3.75; Al 1.38 6.82 1.78; C 1.48 6.82 3.75; Al 9.55 9.54 1.78; C 9.56 9.43 3.75; Al 1.35 1.36 1.78; C 1.25 1.37 3.75; Al 9.55 4.11 1.78; C 9.55 4.21 3.75; Al 6.81 6.82 1.78; C 6.71 6.83 3.75; Al 4.09 9.56 1.78; C 4.09 9.66 3.75"}}, {"copies": 10, "per_nm²": 8.4, "each_further_copy_eV": {"rev-vdW-DF2": -1.12, "r²SCAN+rVV10": -1.39, "optB88-vdW": -1.15, "RPBE": -0.14, "range": "1.25 eV, 132% of their mean size (0.27 eV without RPBE)", "signs": "agree"}, "mean_of_all_copies_eV": {"rev-vdW-DF2": -2.14, "r²SCAN+rVV10": -2.37, "optB88-vdW": -2.22, "RPBE": -1.5}, "in_rev-vdW-DF2": {"copies_by_their_bonds": {"Al to 4 Ir": 10}, "bonds_to_the_slab_Å": {"Al–Ir": "2.46 to 2.76"}, "to_the_nearest_other_copy_Å": "2.94 to 3.29", "contacts_of_bonding_length_between_copies": {"Al–Al": 8}, "mean_bader_charge_e": 1.36, "work_function_eV": 5.03, "largest_move_of_a_slab_atom_Å": 0.22, "the_last_copy's_wavenumbers_cm-1": "161 229 237 244 266 360 607 636 642 1163 1405 1414 3002 3077 3091", "structure_Å": "Al 1.32 1.39 1.75; C 1.10 1.51 3.70; Al 7.04 6.61 1.82; C 7.38 6.34 3.75; Al 6.85 1.60 1.79; C 6.94 1.91 3.74; Al 3.88 9.77 1.83; C 3.59 10.12 3.74; Al 9.59 4.07 1.75; C 9.82 3.96 3.70; Al 4.07 6.79 1.84; C 4.06 6.71 3.82; Al 4.07 3.86 1.79; C 4.00 3.54 3.74; Al 1.13 6.80 1.79; C 0.80 6.77 3.73; Al 9.79 9.58 1.79; C 10.09 9.68 3.73; Al 6.85 9.57 1.84; C 6.78 9.49 3.81"}}, {"copies": 11, "per_nm²": 9.2, "each_further_copy_eV": {"rev-vdW-DF2": -0.23, "r²SCAN+rVV10": -0.51, "optB88-vdW": -0.21, "RPBE": 0.87, "range": "1.38 eV, 303% of their mean size (0.30 eV without RPBE)", "signs": "differ, but only by RPBE's"}, "mean_of_all_copies_eV": {"rev-vdW-DF2": -1.97, "r²SCAN+rVV10": -2.2, "optB88-vdW": -2.04, "RPBE": -1.29}, "in_rev-vdW-DF2": {"copies_by_their_bonds": {"Al to 4 Ir": 11}, "bonds_to_the_slab_Å": {"Al–Ir": "2.45 to 2.78"}, "to_the_nearest_other_copy_Å": "2.89 to 2.96", "contacts_of_bonding_length_between_copies": {"Al–Al": 12}, "mean_bader_charge_e": 1.37, "work_function_eV": 4.96, "largest_move_of_a_slab_atom_Å": 0.2, "the_last_copy's_wavenumbers_cm-1": "174 179 211 255 301 352 600 650 660 1167 1401 1415 2945 3036 3089", "structure_Å": "Al 6.84 9.54 1.82; C 6.86 9.19 3.76; Al 9.35 4.01 1.77; C 9.19 3.56 3.68; Al 4.10 6.82 1.85; C 4.15 6.78 3.83; Al 4.28 3.87 1.81; C 4.38 3.57 3.76; Al 9.75 9.61 1.78; C 9.83 9.94 3.72; Al 1.16 7.05 1.81; C 0.96 7.52 3.71; Al 6.83 1.54 1.77; C 6.74 1.49 3.74; Al 3.91 9.79 1.81; C 3.78 10.13 3.75; Al 1.33 4.10 1.82; C 1.16 4.45 3.76; Al 1.35 1.19 1.77; C 1.37 1.24 3.74; Al 7.07 6.60 1.82; C 7.47 6.18 3.70"}}, {"copies": 12, "per_nm²": 10.1, "each_further_copy_eV": {"rev-vdW-DF2": -0.39, "r²SCAN+rVV10": -0.68, "optB88-vdW": -0.36, "RPBE": 0.72, "range": "1.40 eV, 260% of their mean size (0.32 eV without RPBE)", "signs": "differ, but only by RPBE's"}, "mean_of_all_copies_eV": {"rev-vdW-DF2": -1.83, "r²SCAN+rVV10": -2.08, "optB88-vdW": -1.9, "RPBE": -1.12}, "in_rev-vdW-DF2": {"copies_by_their_bonds": {"Al to 4 Ir": 12}, "bonds_to_the_slab_Å": {"Al–Ir": "2.46 to 2.79"}, "to_the_nearest_other_copy_Å": "2.93 to 2.95", "contacts_of_bonding_length_between_copies": {"Al–Al": 16}, "mean_bader_charge_e": 1.37, "work_function_eV": 4.9, "largest_move_of_a_slab_atom_Å": 0.24, "the_last_copy's_wavenumbers_cm-1": "200 244 250 271 318 388 599 627 648 1167 1413 1422 3015 3082 3103", "structure_Å": "Al 9.32 6.82 1.81; C 8.77 6.77 3.70; Al 1.60 4.10 1.81; C 2.14 4.14 3.70; Al 6.62 4.27 1.78; C 6.30 4.21 3.73; Al 1.34 7.02 1.83; C 1.22 7.00 3.81; Al 1.17 1.18 1.78; C 0.84 1.24 3.73; Al 7.06 1.36 1.81; C 7.60 1.31 3.70; Al 9.75 9.73 1.78; C 10.07 9.67 3.73; Al 4.11 1.56 1.83; C 4.24 1.54 3.81; Al 4.29 6.64 1.78; C 4.61 6.70 3.73; Al 6.80 9.35 1.83; C 6.67 9.37 3.81; Al 3.86 9.56 1.81; C 3.31 9.60 3.70; Al 9.57 3.90 1.83; C 9.70 3.91 3.81"}}, {"copies": 13, "per_nm²": 10.9, "each_further_copy_eV": {"rev-vdW-DF2": 2.34, "r²SCAN+rVV10": 2.14, "optB88-vdW": 2.41, "RPBE": 3.52, "range": "1.38 eV, 53% of their mean size (0.27 eV without RPBE)", "signs": "agree"}, "mean_of_all_copies_eV": {"rev-vdW-DF2": -1.51, "r²SCAN+rVV10": -1.75, "optB88-vdW": -1.57, "RPBE": -0.76}, "in_rev-vdW-DF2": {"copies_by_their_bonds": {"Al to 4 Ir": 13}, "bonds_to_the_slab_Å": {"Al–Ir": "2.45 to 2.80"}, "to_the_nearest_other_copy_Å": "2.71 to 2.94", "contacts_of_bonding_length_between_copies": {"Al–Al": 20}, "mean_bader_charge_e": 1.38, "work_function_eV": 4.86, "largest_move_of_a_slab_atom_Å": 0.21, "the_last_copy's_wavenumbers_cm-1": "164 255 287 303 381 412 567 598 629 1146 1399 1426 3074 3184 3234", "structure_Å": "Al 9.55 1.38 1.82; C 9.56 1.62 3.78; Al 4.09 1.59 1.79; C 4.08 1.98 3.71; Al 9.59 4.12 1.84; C 9.90 4.48 3.76; Al 1.62 4.11 1.83; C 1.89 4.30 3.78; Al 3.86 9.54 1.80; C 3.53 9.39 3.74; Al 9.79 9.54 1.84; C 9.82 9.48 3.83; Al 1.37 7.03 1.79; C 1.16 7.39 3.71; Al 6.81 1.34 1.84; C 6.77 1.01 3.79; Al 6.63 4.27 1.80; C 6.70 4.22 3.80; Al 9.37 6.82 1.72; C 8.54 6.93 3.46; Al 6.78 9.32 1.84; C 6.47 9.05 3.78; Al 4.29 6.62 1.76; C 4.44 6.21 3.68; Al 1.38 1.16 1.78; C 1.49 0.87 3.72"}}, {"copies": 14, "per_nm²": 11.8, "each_further_copy_eV": {"rev-vdW-DF2": 3.21, "r²SCAN+rVV10": 3.0, "optB88-vdW": 3.34, "RPBE": 4.42, "range": "1.42 eV, 41% of their mean size (0.34 eV without RPBE)", "signs": "agree"}, "mean_of_all_copies_eV": {"rev-vdW-DF2": -1.18, "r²SCAN+rVV10": -1.41, "optB88-vdW": -1.22, "RPBE": -0.39}, "in_rev-vdW-DF2": {"copies_by_their_bonds": {"Al to 4 Ir": 14}, "bonds_to_the_slab_Å": {"Al–Ir": "2.48 to 2.75"}, "to_the_nearest_other_copy_Å": "2.69 to 2.92", "contacts_of_bonding_length_between_copies": {"Al–Al": 24}, "mean_bader_charge_e": 1.4, "work_function_eV": 4.81, "largest_move_of_a_slab_atom_Å": 0.2, "the_last_copy's_wavenumbers_cm-1": "204 223 306 369 397 581 585 639 726 1171 1437 1466 2997 3141 3182", "structure_Å": "Al 9.55 1.38 1.80; C 9.48 1.87 3.72; Al 4.09 1.38 1.80; C 4.15 1.83 3.73; Al 1.36 9.54 1.82; C 1.28 9.25 3.76; Al 9.74 4.09 1.70; C 10.50 4.37 3.46; Al 3.89 4.09 1.73; C 3.31 4.38 3.56; Al 4.09 9.55 1.78; C 4.03 9.76 3.74; Al 9.54 9.54 1.77; C 9.48 9.81 3.72; Al 1.38 6.59 1.89; C 1.46 6.52 3.94; Al 6.82 1.36 1.83; C 6.81 1.19 3.80; Al 6.82 4.30 1.82; C 6.89 4.35 3.80; Al 9.31 6.81 1.79; C 8.92 6.66 3.71; Al 6.82 9.28 1.87; C 6.77 9.08 3.86; Al 4.32 6.81 1.75; C 4.97 6.65 3.58; Al 1.36 1.56 1.80; C 1.36 1.37 3.78"}}, {"copies": 16, "per_nm²": 13.4, "each_further_copy_eV": {"rev-vdW-DF2": 4.38, "r²SCAN+rVV10": 4.29, "optB88-vdW": 4.56, "RPBE": 5.56, "range": "1.27 eV, 27% of their mean size (0.27 eV without RPBE)", "signs": "agree"}, "mean_of_all_copies_eV": {"rev-vdW-DF2": -0.48, "r²SCAN+rVV10": -0.7, "optB88-vdW": -0.49, "RPBE": 0.35}, "in_rev-vdW-DF2": {"copies_by_their_bonds": {"Al to 4 Ir": 16}, "bonds_to_the_slab_Å": {"Al–Ir": "2.46 to 2.69"}, "to_the_nearest_other_copy_Å": "2.65 to 2.70", "contacts_of_bonding_length_between_copies": {"Al–Al": 32}, "mean_bader_charge_e": 1.4, "work_function_eV": 4.47, "largest_move_of_a_slab_atom_Å": 0.12, "the_last_copy's_wavenumbers_cm-1": "238 309 324 413 456 542 584 659 701 1201 1428 1465 3117 3227 3292", "structure_Å": "Al 9.56 9.51 1.98; C 9.52 9.25 4.09; Al 6.84 6.77 1.63; C 6.73 7.43 3.42; Al 9.56 4.06 1.98; C 9.52 3.79 4.09; Al 1.38 6.77 1.63; C 1.27 7.43 3.42; Al 6.82 4.11 1.86; C 6.67 4.70 3.81; Al 1.37 4.11 1.86; C 1.21 4.70 3.81; Al 6.82 9.57 1.86; C 6.67 10.15 3.81; Al 1.37 9.57 1.86; C 1.21 10.15 3.81; Al 6.84 1.31 1.63; C 6.73 1.97 3.42; Al 1.38 1.31 1.63; C 1.27 1.97 3.42; Al 4.11 6.83 1.69; C 3.89 6.57 3.59; Al 9.57 1.37 1.69; C 9.35 1.11 3.59; Al 4.10 9.51 1.98; C 4.07 9.24 4.09; Al 4.10 4.06 1.98; C 4.07 3.79 4.09; Al 4.11 1.37 1.69; C 3.89 1.11 3.59; Al 9.57 6.83 1.69; C 9.35 6.57 3.59"}}], "denser_layers": "The search stopped once further copies bound over 3.5 eV more weakly than a lone one on PET-MAD. Beyond 12 in the cell further copies bind over 3.5 eV more weakly than a lone one in rev-vdW-DF2, so those rows are forced packings. A real layer may saturate well before that.", "unevenness": "In rev-vdW-DF2 these counts lie above patches of a thinner and a denser layer: 4 (0.31 eV a cell), 6 (0.26 eV a cell). Either the copies gather into islands, or the cell or the search missed a lower arrangement.", "whether_the_methods_agree_on_further_copies": {"margin_eV": 0.05, "on_each_member's_sign": {"agree": 8, "disagree": 2}, "on_each_pair's_order": {"agree": 39, "disagree": 0, "too_close_to_tell": 6}}, "run_times": ["a search for a fragment's layers with the learned potential PET-MAD (160 atoms): 4,781 s on 16 vCPUs (AMD EPYC).", "anneals by molecular dynamics, and relaxations with a learned potential, and not DFT, 10 runs (85 to 160 atoms): 96 to 139 s each on one shared H100.", "relaxations with a learned potential, and not DFT, 10 runs (85 to 160 atoms): 1 to 3 s each on one shared H100.", "rev-vdW-DF2 relaxation of a slab in our DFT code, 37 runs (80 to 160 atoms): 58 to 650 s each on 16 vCPUs (AMD EPYC, Intel Xeon).", "rev-vdW-DF2 single point on a slab in our DFT code, with a search for lower electronic states, 12 runs (80 to 160 atoms): 29 to 1,280 s each on 16 vCPUs (AMD EPYC, Intel Xeon).", "r²SCAN+rVV10 single point on a slab in our DFT code, with a search for lower electronic states, 11 runs (80 to 160 atoms): 191 to 797 s each on 16 vCPUs (AMD EPYC, Intel Xeon).", "optB88-vdW single point on a slab in our DFT code, with a search for lower electronic states, 11 runs (80 to 160 atoms): 49 to 314 s each on 16 vCPUs (AMD EPYC, Intel Xeon).", "RPBE single point on a slab in our DFT code, with a search for lower electronic states, 11 runs (80 to 160 atoms): 56 to 101 s each on 16 vCPUs (AMD EPYC, Intel Xeon).", "rev-vdW-DF2 force constants of an adsorbate by finite differences in our DFT code, 10 runs (85 to 160 atoms): 731 to 1,896 s each on 16 vCPUs (AMD EPYC, Intel Xeon)."]}